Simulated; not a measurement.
{"subject": "Segregation of C to the coincidence interface of Mo(110) with N-terminated TiN(111)", "series": ["Guests at the coincidence interface of Mo(110) with N-terminated TiN(111), in which the guest changes", "C at the interfaces of Mo (bcc), in which the other material or the faces that meet changes"], "method": "Plane-wave PAW r²SCAN, at a cutoff of 510 eV, with no spin–orbit coupling, zero-point energy or entropy. The periodic cell has 174 sites and one guest for every 0.98 nm² of the interface, 7.7 Å from its images. Its size is fixed, and its second interface, whose atoms are held, is 12.5 Å away across the Mo. The learned potential PET-MAD proposed forms at the interface from 102 starts. r²SCAN relaxed 10 of those forms, mostly the likeliest to be lowest. The perfect crystal, in a cell of 128 sites, was searched likewise. The starts had the guest both on sites and in holes, and an atom that it replaces goes to the perfect crystal. A guest beside a vacancy wasn't tried, and a large one may lie lower there. Nor was it tried on the sites of the TiN or inside that, where it may lie lower. Relaxations ran to 0.015 eV/Å, looser than the program's default, on 4 k-points with a Gaussian smearing of 0.25 eV. Each energy is a single point on 27 k-points, at a smearing of 0.15 eV, with a search for lower electronic states, extrapolated to no smearing. In those the program solves a few k-points and interpolates to the rest, which isn't its default, and the search's trials take a coarser mesh. The other cells' meshes are about as dense. The other methods are such single points on r²SCAN's lowest structures, scaled to their own volume of Mo: PBEsol (480 eV, lengths × 0.9932) and RPBE (480 eV, lengths × 1.008). Neighbours are an element's atoms up to 1.25 times as far as its nearest. A segregation energy is a form's energy less that of the guest's lowest form in the perfect crystal, so a negative one means that the interface binds it. Whether the guest would dissolve or precipitate isn't tested.", "known_errors": "In our tests on 6 cases at interfaces, twice the area moved the lowest segregation energy by 0.04 eV on average (8% of the mean size, and at most 0.11 eV), and the change in the work of separation by 0.07 eV on average (8% of the mean size, and at most 0.18 eV). Harder searches on other potentials found a form over 0.05 eV lower, in the bulk or at the interface, in none of 20 random cases, and on the faces in 4 of 20. None of those tests had a compound wire or SiO2. ", "lab_check": "Too few measurements could be compared to pass or fail our segregation energies at interfaces. Against the only one, a loosely measured enthalpy at Al's interface with Al₂O₃, r²SCAN bound the guest too weakly, by 57% of the measured size.", "clean_interface": {"method": "r²SCAN", "surface_cells_of_wire_and_partner": [14, 13], "angle_between_their_shortest_lattice_vectors_deg": 0.8, "wire_strain_percent": 0, "partner_principal_strains_percent": [0.2, -2.7], "wire_thickness_A": 12.5, "partner_thickness_A": 8.9, "wire_atoms_in_a_full_layer": 14, "wire_atoms_added_at_the_interface": -1, "wires_outer_layers": [{"atoms": 13, "spacing_from_the_partners_first_layer_A": 1.27}], "pairs_across_the_interface": {"Mo-N": {"shortest_A": 2.07, "within_2.7_A": {"pairs_per_nm2": 39.7, "mean_A": 2.13}}, "Mo-Ti": {"shortest_A": 2.92, "within_3.77_A": {"pairs_per_nm2": 39.7, "mean_A": 3.05}}}, "work_of_separation_J_m2": 5.24, "parted_face": "The faces keep the interface's own arrangement or number of atoms, so they aren't both perfect.", "work_of_adhesion_against_a_perfect_face_J_m2": 4.75, "work_of_parting_one_layer_within_the_wire_J_m2": 5.84, "found_by": "learned potentials' searches over translations and the number of the wire's atoms, with the lowest forms relaxed in r²SCAN. The orientation and termination were chosen, and the interface was kept sharp."}, "in_the_perfect_crystal": [{"form": "interstitial", "r²SCAN": {"nearest_site_of_the_clean_cell_A": 1.58, "guest_to_neighbours_A": {"Mo": [1.94, 1.94, 2.18, 2.18, 2.18, 2.18]}, "guest_Voronoi_volume_A3": 9.2, "largest_move_of_the_host_A": 0.37, "guest_Bader_charge_e": -1.55}}, {"form": "in place of Mo", "r²SCAN": {"site_without_the_guest": {"neighbours": "14 Mo at a mean 2.91 Å", "Voronoi_volume_A3": 15.6}, "guest_off_that_site_A": 1.31, "guest_to_neighbours_A": {"Mo": [2.12, 2.12, 2.12, 2.12, 2.12]}, "guest_Voronoi_volume_A3": 13.0, "largest_move_of_the_host_A": 0.28, "guest_Bader_charge_e": -1.35, "above_the_lowest_eV": 1.39}}], "at_the_interface": [{"form": "interstitial, 1.8 Å from the plane", "such_places_per_nm2": 1.02, "r²SCAN": {"nearest_site_of_the_clean_cell_A": 1.85, "guest_to_neighbours_A": {"Mo": [2.04, 2.06, 2.11, 2.11, 2.12, 2.18]}, "guest_Voronoi_volume_A3": 9.3, "largest_move_of_the_host_A": 0.2, "guest_Bader_charge_e": -1.57, "segregation_energy_eV": -1.72}}, {"form": "interstitial, 1.8 Å from the plane", "such_places_per_nm2": 1.02, "r²SCAN": {"nearest_site_of_the_clean_cell_A": 1.76, "guest_to_neighbours_A": {"Mo": [2.03, 2.07, 2.09, 2.11, 2.13, 2.18]}, "guest_Voronoi_volume_A3": 9.3, "largest_move_of_the_host_A": 0.28, "guest_Bader_charge_e": -1.57, "segregation_energy_eV": -1.68}}, {"form": "interstitial, 1.8 Å from the plane", "such_places_per_nm2": 1.02, "r²SCAN": {"nearest_site_of_the_clean_cell_A": 1.94, "guest_to_neighbours_A": {"Mo": [2.04, 2.06, 2.09, 2.13, 2.13, 2.18]}, "guest_Voronoi_volume_A3": 9.3, "largest_move_of_the_host_A": 0.18, "guest_Bader_charge_e": -1.57, "segregation_energy_eV": -1.65}}, {"form": "interstitial, 1.8 Å from the plane", "such_places_per_nm2": 1.02, "r²SCAN": {"nearest_site_of_the_clean_cell_A": 1.69, "guest_to_neighbours_A": {"Mo": [2.01, 2.07, 2.09, 2.11, 2.14, 2.18]}, "guest_Voronoi_volume_A3": 9.3, "largest_move_of_the_host_A": 0.34, "guest_Bader_charge_e": -1.57, "segregation_energy_eV": -1.54}}, {"form": "interstitial, 1.8 Å from the plane", "such_places_per_nm2": 1.02, "r²SCAN": {"nearest_site_of_the_clean_cell_A": 1.88, "guest_to_neighbours_A": {"Mo": [2.02, 2.07, 2.08, 2.14, 2.16, 2.18]}, "guest_Voronoi_volume_A3": 9.4, "largest_move_of_the_host_A": 0.26, "guest_Bader_charge_e": -1.57, "segregation_energy_eV": -1.48}}, {"form": "interstitial, 1.8 Å from the plane", "such_places_per_nm2": 1.02, "r²SCAN": {"nearest_site_of_the_clean_cell_A": 1.75, "guest_to_neighbours_A": {"Mo": [2.0, 2.06, 2.1, 2.17, 2.18, 2.21]}, "guest_Voronoi_volume_A3": 9.5, "largest_move_of_the_host_A": 0.34, "guest_Bader_charge_e": -1.56, "segregation_energy_eV": -1.2}}], "lowest_form": {"segregation_energy_eV": {"r²SCAN": -1.72, "PBEsol": -1.58, "RPBE": -1.49}, "agreement": "The methods agree on the sign. In r²SCAN, PBEsol and RPBE the interface binds the guest. They span 0.23 eV, or 13% of the largest."}, "cohesion": {"method": "The cell is parted between its two materials by 13 Å of vacuum, with a dipole correction, and relaxed. The change in the work of separation is the guest's energy on the faces less that in its lowest form at the interface (Rice and Wang's measure), so a positive one strengthens it and a negative one embrittles it. This is ideal brittle parting, with no plasticity, and it matters only as far as the guest gathers there. r²SCAN relaxed 14 of the potential's forms on the faces. Places that would also send a loosely bound Mo atom of the face to the perfect crystal aren't counted. The two materials stay joined at the cell's second interface.", "lab_check": "This sort missed its lab check, of the sign of a guest's effect on adhesion. With the guest in the lowest form that counted on either face, r²SCAN (in some cases r²SCAN+rVV10) had the right sign in 12 of 13 cases where it lowers a measured adhesion, and in 6 of 11 where it raises one (3 of 11 before we found values on oxides' faces unsound, and stopped counting them). With the guest kept on the wire's face those were 9 of 13 and 9 of 11. Most of the measurements are loose, and a bare face can be far more reactive than a real one.", "doubts": ["Some of these results are doubtful; see the notes after them."], "with_the_guest_on_the_face_of_the_wire": {"form": "added, 0.7 Å beneath the outermost plane of the face of Mo, though open to the vacuum", "r²SCAN": {"guest_to_neighbours_A": {"Mo": [2.1, 2.12, 2.15, 2.2, 2.21, 2.36]}, "largest_move_of_the_host_A": 1.46, "guest_Bader_charge_e": -1.48, "change_in_work_function_eV": 0.08, "segregation_energy_eV": -2.41}, "change_in_work_of_separation_eV_per_guest": {"r²SCAN": -0.69, "PBEsol": -0.81, "RPBE": -0.65}, "at_this_coverage": {"r²SCAN": {"J_m2": -0.11, "percent_of_the_clean_work": -2.1}}, "agreement": "The methods agree on the sign. In r²SCAN, PBEsol and RPBE it lowers the work of separation of the interface. They span 0.16 eV, or 20% of the largest."}, "with_the_guest_on_the_face_of_the_other_material": {"form": "added, 0.2 Å beyond the outermost plane of the face of TiN", "r²SCAN": {"guest_to_neighbours_A": {"N": [1.38, 1.38, 1.39]}, "largest_move_of_the_host_A": 0.36, "guest_Bader_charge_e": 1.28, "change_in_work_function_eV": -0.78, "segregation_energy_eV": -1.09}, "change_in_work_of_separation_eV_per_guest": {"r²SCAN": 0.63, "PBEsol": -0.4, "RPBE": 0.35}, "at_this_coverage": {"r²SCAN": {"J_m2": 0.1, "percent_of_the_clean_work": 2.0}}, "agreement": "The methods disagree on the sign. In PBEsol it lowers the work of this parting, which isn't the easiest. In r²SCAN and RPBE it raises the work of this parting, which isn't the easiest. They span 1.03 eV, or 163% of the largest."}, "notes_on_the_results": {"doubts": ["So its faces are metastable, and the value of a guest that disturbs them is unsure by up to about 1.4 eV."]}}, "structure": {"about": "The lowest form at the interface, relaxed in r²SCAN, in Å, from the guest outwards. The interface is normal to z.", "cell": [[7.276, 2.573, 0.0], [-1.819, 12.863, 0.0], [-0.276, -3.55, 21.373]], "atoms": "C 0.00 0.00 0.00; Mo -1.39 0.84 -1.25; Mo 1.51 0.76 -1.17; Mo 1.55 -0.84 1.15; Mo -1.63 -0.76 1.10; Mo -0.22 -1.76 -1.15; Mo -0.09 1.89 1.08; N -0.02 -1.54 2.41; N 1.39 0.98 2.41; N -1.52 0.99 2.41; Mo 2.51 -1.83 -1.18; Mo 0.08 -3.33 1.14; Mo 0.55 -0.55 -3.43; Mo 0.49 3.29 -1.18; Mo 2.83 1.82 1.14; Mo -2.98 1.84 1.10; Ti -0.01 0.15 3.68; Mo -3.01 -1.79 -1.20; Mo -0.37 2.01 -3.44; Mo -2.18 -0.57 -3.44; N -2.98 -1.58 2.46; Mo -2.28 3.30 -1.17; N 3.01 -1.58 2.47; N -0.03 3.57 2.42; Mo -2.87 -3.31 1.15; Ti -1.41 -2.40 3.69; Mo 0.54 -4.43 -1.22; Ti 1.52 -2.39 3.67; Mo 2.36 2.02 -3.45; Mo 3.10 -3.35 1.16; Ti 2.92 0.16 3.70; Ti -2.94 0.15 3.70; Mo 3.24 3.29 -1.17; Mo 3.28 -0.55 -3.41; Mo 1.44 4.41 1.11; Mo -1.44 4.42 1.09; Ti 1.42 2.71 3.69; Mo -1.27 -3.12 -3.43; Ti -1.51 2.72 3.68; Mo 1.44 -3.11 -3.43; N -1.37 -4.10 2.41; N 1.60 -4.08 2.39; Mo -2.11 -4.38 -1.18; Mo -3.14 2.02 -3.44; N 1.47 -0.69 4.89; N -1.47 -0.69 4.89; N 2.86 3.55 2.42; N -2.94 3.57 2.39; N -0.05 1.86 4.89; Mo 3.23 -4.45 -1.23; Mo -1.26 0.72 -5.65; N 0.09 -3.26 4.85; Mo -1.32 4.58 -3.42; Mo 1.42 4.58 -3.42; Mo 1.47 0.72 -5.67; Mo -0.46 5.83 -1.18; Mo -0.37 -1.84 -5.67; N 2.88 1.87 4.90; N -2.97 1.86 4.88; Mo -1.15 -5.87 1.15; Ti 0.16 -4.95 3.62; Mo 1.84 -5.83 1.13; Mo 4.17 -3.12 -3.44; Mo -4.33 4.45 1.09; Ti 0.02 -1.57 6.11; Mo 2.27 5.82 -1.17; Mo 2.34 -1.84 -5.66; Ti -0.09 5.29 3.62; Ti 1.42 1.01 6.17; Ti -1.50 1.01 6.17; N -2.86 -3.26 4.88; Mo 0.54 3.29 -5.63; N 3.05 -3.27 4.83; Mo -0.39 -5.70 -3.42; N 1.37 4.43 4.86; Mo -3.09 -1.85 -5.68; N -1.55 4.44 4.84; N 1.44 6.16 2.37; Ti -2.80 -4.95 3.65; Mo -2.20 3.29 -5.61; Ti 3.12 -4.97 3.60; Ti 2.97 -1.57 6.09; Ti -2.91 -1.57 6.15; Mo -4.04 4.58 -3.43; Ti 2.83 5.29 3.65; Ti -0.08 3.58 6.13; N 0.31 -6.69 2.37; Mo 0.50 -4.41 -5.63; Mo -1.36 -7.03 -1.21; Mo 3.27 3.28 -5.64; N -0.02 0.15 7.42; Ti -1.35 -4.14 6.07; Mo -2.22 -4.41 -5.65; Ti 1.60 -4.13 6.06; N -2.66 -6.67 2.38; Ti 2.85 3.58 6.15; N -1.28 -5.84 4.81; Ti -3.02 3.57 6.10; N 1.67 -5.84 4.80; Mo 3.24 -4.41 -5.63; N 1.53 -2.42 7.32; N -1.42 -2.41 7.36; Mo 0.52 7.15 -3.42; N 2.92 0.15 7.39; N -2.95 0.15 7.42; Mo 0.52 -0.55 -7.95; N -1.53 2.73 7.38; N 1.39 2.72 7.41; Mo -0.40 5.87 -5.61; Mo -0.36 2.01 -7.91; Mo -2.20 -0.55 -7.92; Mo 2.34 5.87 -5.60; Ti -1.21 -7.55 3.60; Mo 2.35 2.03 -7.91; Mo 3.27 -0.57 -7.95; Mo -1.27 -3.16 -7.91; Mo 1.45 -3.16 -7.89; Mo -3.11 1.99 -7.82; Mo -3.13 5.87 -5.63; Ti 1.49 -0.71 8.59; Ti 1.32 6.15 6.08; Ti -1.46 -0.67 8.65; N 0.15 -4.98 7.27; Ti -0.08 1.88 8.69; N -0.13 5.32 7.30; Ti 0.21 -6.71 6.06; Mo -1.29 4.56 -7.80; Ti 0.09 -3.29 8.53; Mo 1.44 4.56 -7.82; N -2.80 -4.99 7.29; Ti -3.02 1.91 8.58; Ti 2.88 1.89 8.63; N 3.09 -4.97 7.26; Ti -2.72 -6.71 6.06; Mo 4.17 -3.16 -7.88; N 2.80 5.31 7.33; Ti -2.84 -3.30 8.56; Ti 3.05 -3.28 8.52; Ti 1.32 4.49 8.52; Ti -1.61 4.51 8.49; Mo -4.02 4.58 -7.81; N 0.03 -1.69 9.80; N 1.57 0.89 9.88; N -2.67 -8.42 4.81; N -1.62 1.11 10.02; Mo -0.40 -1.92 -10.05; Mo -1.13 0.79 -10.25; Ti -1.29 -5.82 8.49; Mo 1.58 0.82 -10.22; N 2.92 -1.72 9.81; Ti 1.63 -5.80 8.47; N -2.83 -1.73 9.85; Mo 2.28 -1.94 -10.11; N -1.25 -7.55 7.27; N -0.20 3.78 9.87; Mo 0.53 7.17 -7.78; N 1.56 -4.18 9.66; N -1.37 -4.24 9.70; Mo -3.07 -1.92 -10.07; Mo -2.29 3.18 -9.99; Mo 0.42 3.44 -10.22; Mo -2.21 7.15 -7.85; N 2.67 3.78 9.91; N -3.06 3.75 9.82; Mo 0.47 -4.55 -10.16; Mo 3.31 3.36 -10.20; Mo -2.29 -4.59 -10.18; Mo -0.30 5.95 -9.91; N 0.20 -6.62 9.72; Mo 2.33 5.84 -10.01; Mo -2.97 5.74 -10.09; N -2.75 -6.69 9.66; Ti -2.72 -8.36 8.46; N 3.16 -6.55 9.82; Mo 1.47 8.33 -10.13"}, "run_times": ["relaxations with the learned potential PET-MAD, which propose the guest's sites, 4 runs (128 to 174 atoms): 87 to 551 s each on 16 vCPUs (AMD EPYC).", "r²SCAN relaxation, 15 runs (128 to 175 atoms): 151 to 1,668 s each on 8 vCPUs (AMD EPYC, Intel Xeon).", "r²SCAN single point, with a search for lower electronic states, in the DFT code, 12 runs (128 to 175 atoms): 35 to 82 s each on one H200.", "PBEsol stresses of the perfect crystal, for its lattice, in the DFT code (1 atoms): 5 s on 16 vCPUs (AMD EPYC).", "PBEsol single point, with a search for lower electronic states, in the DFT code, 6 runs (129 to 175 atoms): 30 to 39 s each on one H200.", "PBEsol single point, with a search for lower electronic states, in the DFT code (128 atoms): 269 s on 16 vCPUs (AMD EPYC).", "RPBE stresses of the perfect crystal, for its lattice, in the DFT code (1 atoms): 4 s on 16 vCPUs (AMD EPYC).", "RPBE single point, with a search for lower electronic states, in the DFT code, 6 runs (129 to 175 atoms): 23 to 40 s each on one H200.", "RPBE single point, with a search for lower electronic states, in the DFT code (128 atoms): 164 s on 16 vCPUs (AMD EPYC).", "r²SCAN single point, with a search for lower electronic states, in the DFT code (174 atoms): 954 s on 16 vCPUs (AMD EPYC).", "r²SCAN relaxation, 12 runs (174 to 175 atoms): 17 to 28 s each on one H200.", "r²SCAN relaxation, 17 runs (173 to 175 atoms): 22 to 38 s each on one H100.", "r²SCAN relaxation (173 atoms): 2,424 s on 16 vCPUs (Intel Xeon)."]}